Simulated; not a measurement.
{"formula": "Pd3Zn", "space_group": "Pm-3m", "property": "optical response and colour of a metal", "method": {"name": "r²SCAN", "program": "dft", "known_error": "In our tests on 21 metals, its reflectance near 633 nm missed the measured one by 4 percentage points in the median, but by 19 to 28 in copper, TiN and AuAl₂, and in an earlier test by 38 in VN."}, "notes": ["The spectrum is that of independent particles, without local fields or spin–orbit coupling. The free electrons' damping isn't calculated, but taken as 0.1 eV. The transitions between bands are smeared by 0.1 eV, and their lifetimes, which would smooth peaks and dips, are left out.", "A reflectance is a flat surface's at normal incidence, and the colour is that of its mirror reflection in daylight. They and ε are means over polarisations. The film is free-standing and has that mean ε, and the sunlight is AM1.5G. The sphere is far smaller than the wavelength, and a value for a range is a mean over photon energy.", "The lowest plasmon is taken as the first energy at which ε₁ rises through zero with an ε₂ under 2, or under 5 if that zero is sharp."], "values": {"unscreened_plasma_energy_of_free_electrons_eV": 6.2, "lowest_plasmon_eV": null, "interband_onset_eV": null, "reflectance_percent": {"450 nm": 59, "550 nm": 63, "633 nm": 64, "650 nm": 63}, "permittivity_at_633_nm": {"ε1": -8.9, "ε2": 19}, "interband_ε2": {"0.5 eV": 80, "0.75 eV": 59, "1 eV": 23, "1.25 eV": 17, "1.5 eV": 17, "2 eV": 18, "3 eV": 9.7, "5 eV": 5.3}, "plasmonic_quality_−ε1/ε2_at_633_nm": 0.46, "colour_CIELAB": {"L*": 83, "a*": -1, "b*": 3, "C*": 3}, "sunlight_absorbed_by_an_opaque_piece_percent": 30, "daylight_through_a_10_nm_film_percent": 25, "absorption_of_a_small_sphere_in_water_um2_per_um3": {"400 to 700 nm": 18, "700 to 1350 nm": 4.8}, "mean_interband_ε2_from_800_to_2500_nm": 36}, "structure": {"cell": {"a": 3.872}, "sites": [["Pd", "3c", 0, 0.5, 0.5], ["Zn", "1a", 0, 0, 0]], "relaxed_in": "r²SCAN", "starting_structure": "a calculated one from the Materials Project"}, "ground_state": {"method": "r²SCAN", "program": "dft", "energy_above_hull_meV_per_atom": 47, "magnetic_order": "none"}, "notes_on_the_results": {"notes": ["The mean ε₁ first rises through zero at 4.30 eV, but with an ε₂ of 7.0 that is too damped to count as a plasmon. The mean ε has no plasmon up to 24 eV.", "Up to 8 eV, the mean ε₂ of the transitions between bands has a local peak of 9.4 at 4.5 eV. It is already over 1 at 0.3 eV, the lowest energy that is looked at, so no onset is given.", "Between 0.5 and 5 eV, a small sphere of it in water absorbs with its most prominent peak at 4.08 eV, where its cross-section for each volume is 64 μm² per μm³ and ε is −1.6 + 6.2i. By 5 eV that cross-section has risen further, to 99. The sphere's plasmon needs ε₁ near −3.5 and a small ε₂.", "The remaining notes are on the crystal's structure and ground state.", "Another structure of this formula, one from the Materials Project in space group I4/mmm, lies 23 meV per atom below the crystal."]}, "run_times": {"this_property": ["r²SCAN single point with independent-particle optics (4 atoms, 11×11×11 k-mesh, 68 bands, k·p interpolation between the k-points): 46 s on 4 vCPUs (Intel Xeon)."]}}